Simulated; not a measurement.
{"formula": "Rb2HfSe3", "space_group": "Cmcm", "property": "band gap", "method": {"name": "HSE06, without phonons or spin–orbit coupling, but for the values that name the coupling", "program": "dft", "known_error": "In our tests on 150 semiconductors to which it gave 1 to 4 eV, HSE06 missed the measured gap by 0.3 eV on average, and was up to about 1 eV too narrow in ionic ones."}, "notes": ["The change that spin–orbit coupling makes to the gap is from HSE06 made self-consistent with it.", "Coordinates of k are in the reciprocal axes of the conventional cell."], "values": {"band_gap_eV": 2.29, "gap_type": "direct", "valence_top_at": "zone-boundary point k = (1, 0, 0)", "conduction_bottom_at": "zone-boundary point k = (1, 0, 0)", "least_direct_gap_eV": 2.29, "band_gap_with_spin_orbit_eV": 2.26, "least_direct_gap_with_spin_orbit_eV": 2.26}, "structure": {"cell": {"a": 12.499, "b": 9.117, "c": 7.063}, "sites": [["Rb", "8g", 0.1553, 0.1664, 0.25], ["Hf", "4c", 0, 0.584, 0.25], ["Se", "4c", 0, 0.8533, 0.25], ["Se", "8e", 0.3566, 0, 0]], "relaxed_in": "r²SCAN+rVV10", "starting_structure": "a calculated one, made by putting other elements into a structure from the Materials Project or the Crystallography Open Database and relaxing it with the learned potential PET-OMat"}, "ground_state": {"method": "r²SCAN+rVV10", "program": "dft", "energy_above_hull_meV_per_atom": 0, "band_gap_eV": 1.81, "band_gap_with_spin_orbit_eV": 1.79, "magnetic_order": "none"}, "run_times": {"this_property": ["HSE06 single point with band energies, 2 runs (12 atoms): 19 s (3×3×3 k-mesh, bands at 1 k-point) and 41 s (36 k-points, bands at 2 k-points) on 16 vCPUs.", "HSE06+SOC single point with band energies (12 atoms, 3×3×3 k-mesh, bands at 1 k-point): 61 s on 32 vCPUs (AMD EPYC).", "Together these used 49 vCPU-minutes."]}}